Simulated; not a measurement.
{"material": "amorphous Ba₃₁Si₃₀Al₂₆Mg₁₃ oxide", "family": "silicate glasses and oxynitrides", "design": {"base": "Al", "second": "Si", "second_percent": 30, "third": "Ba", "third_percent": 31, "fourth": "Mg", "fourth_percent": 13, "nitrogen": 0}, "nominal_atomic_percent": {"Al": 10.7, "Ba": 12.76, "Mg": 5.35, "O": 58.85, "Si": 12.35}, "method": "One cell of this glass, which learned potentials quenched from the melt and DFT then relaxed. One cell's values scatter about the glass's. Springs kept the hot anions from pairing. So fast a quench leaves more disorder than a real glass has, and the composition may really crystallise or unmix. VASP then calculated the cells in r²SCAN+rVV10 at one k-point, without spin. A cell counts as relaxed if no force is over 0.15 eV/Å. A learned potential proposes how the ions follow a strain or a field, and directions in which it slides are pinned. That can leave one cell's modulus a fifth too high. The moduli are Voigt's averages, an upper bound. Neighbours are counted within 1.32 times the cation's usual distance to its three nearest anions, and their means are over the cations. The mean bond length averages each kind of bond's median. The formation energy is from the elements' crystals and molecules, whose runs had their own cutoff and k-meshes, with no correction. The electrons' responses are plain r²SCAN's. The spectrum is of independent electrons on a finer mesh, with the empty bands raised by HSE06's shift. Tauc's line is fitted where α is 30,000 to 200,000 per cm, and no gap is given where it ends well below the cells' lowest transitions. The index is at 633 nm, from ε∞ in a finite field, with that spectrum's dispersion.", "check_against_measurements": {"summary": "Against measurements on dense films and bulk glasses of oxides and oxynitrides, this method's mean error, and its root-mean-square error in a change, were: density 1% low and 5% (45 cases); Young's modulus 18% low and 21% (29 cases); index 1% high and 3% (34 cases); dielectric constant κ 3% low and 37% (76 cases); Tauc gap 13% low and 23% (31 cases, and 1 with no value). Over amorphous materials of all sorts, they were 1% high and 2% for 50 bond lengths, and 1% high and 13% for 53 coordination numbers. No formation energy or thermal conductivity was compared.", "properties": {"density": {"bar": "met", "least_change_taken_as_resolved": "12%"}, "Young's modulus": {"bar": "missed, with an error in a change of 21% (23% among films), against a bar of 11% and 64% for predicting no change", "least_change_taken_as_resolved": "26%"}, "refractive index": {"bar": "missed, with an error in a change of 4.1% among films, against a bar of 3.5% and 19% for predicting no change", "least_change_taken_as_resolved": "7%"}, "dielectric constant κ": {"bar": "missed, with an error in a change of 37% (45% among films), against a bar of 15% and 90% for predicting no change", "least_change_taken_as_resolved": "45%"}, "Tauc gap": {"bar": "missed, with an error in a change of 23%, against a bar of 9% and 39% for predicting no change", "least_change_taken_as_resolved": "26%"}, "mean bond length": {"bar": "missed, with an error in a change of 2.7% among films, against a bar of 2% and 22% for predicting no change", "least_change_taken_as_resolved": "4%"}, "mean coordination number": {"bar": "missed, with an error in a change of 13% (15% among films), against a bar of 10% and 69% for predicting no change", "least_change_taken_as_resolved": "17%"}}}, "atoms_in_the_cell": {"Al": 10, "Ba": 12, "Mg": 5, "O": 56, "Si": 12}, "density_g_per_cm3": 3.698, "youngs_modulus_gpa": 64.362, "mean_coordination": 5.051, "mean_bond_length_angstrom": 2.196, "formation_energy_ev_per_atom": -3.193, "bulk_modulus_gpa": 55.001, "shear_modulus_gpa": 24.66, "failures": [], "structure_from_the_learned_potential": {"cubic_cell_side_angstrom": 11.416, "positions_angstrom": {"Al": [[2.46, 2.527, 5.906], [2.414, 4.365, 3.08], [4.927, 2.04, 11.164], [5.271, 0.977, 6.571], [1.381, 5.294, 6.584], [9.955, 10.48, 2.582], [3.276, 8.459, 0.747], [11.257, 7.402, 8.648], [10.94, 9.566, 11.105], [7.931, 10.287, 0.106]], "Ba": [[5.417, 3.456, 3.641], [10.156, 1.514, 11.177], [8.128, 11.14, 5.397], [2.23, 7.849, 3.932], [10.606, 2.368, 7.01], [1.924, 4.292, 9.736], [5.889, 8.261, 9.69], [4.9, 6.33, 6.362], [5.723, 9.993, 2.609], [9.144, 6.222, 6.307], [8.557, 7.3, 2.14], [2.839, 11.118, 9.687]], "Mg": [[2.04, 11.281, 6.287], [9.111, 2.408, 3.424], [0.383, 1.497, 3.633], [8.049, 3.554, 9.253], [7.441, 4.413, 0.748]], "O": [[5.484, 0.842, 10.057], [8.917, 5.563, 0.219], [10.514, 10.421, 9.628], [5.376, 10.991, 5.45], [4.331, 3.414, 10.248], [8.164, 3.912, 7.412], [2.244, 3.295, 1.717], [9.642, 10.391, 0.729], [1.293, 2.007, 11.025], [1.012, 5.376, 3.321], [2.994, 9.795, 5.634], [9.933, 11.261, 7.138], [1.168, 1.391, 5.407], [4.997, 8.482, 4.605], [0.793, 6.109, 8.016], [9.781, 5.74, 3.837], [6.733, 4.488, 10.319], [8.448, 2.794, 1.538], [0.085, 5.722, 11.073], [10.897, 3.256, 3.602], [1.964, 7.276, 0.802], [5.038, 8.898, 7.227], [3.82, 9.113, 10.701], [9.783, 6.55, 9.234], [1.005, 10.862, 7.856], [6.993, 4.788, 5.301], [3.801, 5.373, 2.648], [6.003, 2.627, 1.015], [10.05, 0.722, 3.136], [6.06, 2.491, 6.094], [8.012, 1.676, 9.553], [11.301, 4.871, 5.686], [4.802, 5.68, 8.848], [9.949, 3.925, 9.809], [8.72, 9.603, 3.409], [2.567, 6.182, 5.73], [2.828, 9.77, 1.941], [0.293, 10.02, 2.801], [0.565, 8.148, 10.096], [2.944, 3.37, 4.444], [3.606, 1.249, 0.578], [7.35, 0.342, 0.852], [4.602, 5.703, 0.018], [0.963, 10.455, 0.241], [1.522, 0.806, 2.079], [7.497, 10.516, 9.826], [4.542, 7.669, 1.707], [10.787, 8.08, 0.79], [8.584, 2.524, 5.3], [6.341, 5.554, 1.965], [10.754, 8.703, 7.59], [3.534, 1.302, 6.694], [6.444, 0.393, 7.736], [7.1, 8.902, 0.65], [7.004, 1.402, 3.209], [1.848, 3.647, 7.129]], "Si": [[5.163, 4.827, 10.137], [4.849, 6.075, 1.602], [10.886, 10.31, 8.021], [2.171, 1.902, 0.95], [6.9, 0.526, 9.284], [1.422, 10.565, 1.787], [0.545, 7.237, 0.077], [9.951, 5.432, 10.431], [7.216, 1.706, 1.651], [4.6, 9.528, 5.797], [7.431, 3.412, 6.052], [11.071, 4.815, 4.032]]}}, "structure_relaxed_by_dft": {"cubic_cell_side_angstrom": 11.368, "positions_angstrom": {"Al": [[2.434, 2.51, 5.883], [2.379, 4.367, 3.06], [4.913, 2.014, 11.114], [5.246, 0.969, 6.532], [1.365, 5.27, 6.565], [9.914, 10.426, 2.581], [3.273, 8.44, 0.747], [11.206, 7.384, 8.611], [10.899, 9.523, 11.062], [7.909, 10.227, 0.097]], "Ba": [[5.371, 3.428, 3.609], [10.123, 1.497, 11.125], [8.093, 11.143, 5.361], [2.236, 7.825, 3.92], [10.562, 2.393, 7.061], [1.929, 4.308, 9.708], [5.873, 8.188, 9.667], [4.891, 6.265, 6.313], [5.707, 9.965, 2.601], [9.045, 6.248, 6.255], [8.501, 7.255, 2.129], [2.836, 11.077, 9.64]], "Mg": [[2.02, 11.216, 6.264], [9.085, 2.42, 3.407], [0.369, 1.493, 3.635], [8.015, 3.543, 9.205], [7.403, 4.382, 0.749]], "O": [[5.474, 0.812, 10.021], [8.879, 5.518, 0.215], [10.442, 10.379, 9.6], [5.348, 10.942, 5.402], [4.308, 3.371, 10.192], [8.114, 3.942, 7.372], [2.229, 3.318, 1.675], [9.606, 10.339, 0.741], [1.299, 1.991, 10.945], [0.988, 5.392, 3.3], [3.004, 9.715, 5.686], [9.867, 11.252, 7.125], [1.142, 1.374, 5.401], [4.977, 8.421, 4.565], [0.807, 6.098, 7.999], [9.703, 5.72, 3.825], [6.699, 4.465, 10.273], [8.428, 2.779, 1.525], [0.089, 5.691, 11.036], [10.865, 3.255, 3.584], [1.968, 7.254, 0.813], [5.139, 8.825, 7.177], [3.811, 9.079, 10.643], [9.737, 6.529, 9.197], [0.987, 10.828, 7.839], [6.97, 4.766, 5.221], [3.775, 5.368, 2.654], [5.983, 2.609, 1.01], [10.002, 0.72, 3.115], [6.038, 2.484, 6.06], [7.991, 1.664, 9.499], [11.231, 4.874, 5.676], [4.751, 5.645, 8.802], [9.932, 3.894, 9.742], [8.677, 9.549, 3.409], [2.559, 6.132, 5.7], [2.838, 9.752, 1.944], [0.301, 9.982, 2.812], [0.557, 8.123, 10.066], [2.9, 3.347, 4.412], [3.598, 1.234, 0.591], [7.336, 0.332, 0.836], [4.555, 5.66, 0.02], [0.965, 10.42, 0.243], [1.515, 0.824, 2.076], [7.48, 10.446, 9.77], [4.542, 7.651, 1.693], [10.737, 8.043, 0.807], [8.576, 2.519, 5.289], [6.308, 5.517, 1.956], [10.689, 8.68, 7.552], [3.514, 1.293, 6.667], [6.421, 0.381, 7.686], [7.065, 8.849, 0.637], [6.98, 1.386, 3.204], [1.821, 3.623, 7.114]], "Si": [[5.127, 4.792, 10.09], [4.82, 6.053, 1.598], [10.817, 10.284, 7.995], [2.164, 1.907, 0.935], [6.885, 0.504, 9.231], [1.423, 10.535, 1.789], [0.546, 7.204, 0.095], [9.917, 5.398, 10.382], [7.199, 1.689, 1.645], [4.619, 9.465, 5.775], [7.407, 3.409, 6.01], [11.011, 4.815, 4.021]]}}, "run_times": ["melt and quench on the learned potential PET-MAD-S 1.6 (with VASP's single points, to correct its pressure), 6 runs (95 to 104 atoms): 3,481 to 4,242 s each on 4 vCPUs (Intel Xeon).", "r²SCAN+rVV10 relaxation in VASP, 6 runs (95 to 104 atoms): 239 to 1,730 s each on 16 vCPUs (AMD EPYC, Intel Xeon).", "r²SCAN response to a field in VASP, 4 runs (95 to 104 atoms): 1,079 to 1,540 s each on 16 vCPUs (AMD EPYC, Intel Xeon).", "r²SCAN+rVV10 force constants in VASP, 4 runs (95 to 104 atoms): 404 to 666 s each on 16 vCPUs (AMD EPYC, Intel Xeon).", "r²SCAN+rVV10 elastic constants in VASP, 6 runs (95 to 104 atoms): 720 to 1,148 s each on 16 vCPUs (AMD EPYC, Intel Xeon).", "HSE06 levels in VASP, 4 runs (95 to 104 atoms): 168 to 342 s each on 16 vCPUs (AMD EPYC, Intel Xeon).", "r²SCAN optical spectrum in VASP, 4 runs (95 to 104 atoms): 546 to 801 s each on 16 vCPUs (AMD EPYC, Intel Xeon)."]}